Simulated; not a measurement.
{"formula": "Mn3SbTe3", "space_group": "P6_3/m", "property": "altermagnetism and spin splitting", "method": {"name": "r²SCAN+rVV10", "program": "dft", "known_error": "Its classing of a given order agreed with a second analysis for all 137 antiferromagnets in our tests, so it is as sure as the calculated order and structure."}, "notes": ["In the calculated order, spins are opposed in all of the Mn–Mn pairs at 3.35 Å and in none at 3.60 Å. The real crystal's pattern can be another.", "The values leave out spin–orbit coupling.", "The remaining notes are on the crystal's structure and ground state.", "r²SCAN+rVV10 can give a metal moments that are too large, or that the real one lacks, and can choose the wrong order.", "r²SCAN's large moments on Mn made several metals' volumes over 5% too large in our tests."], "caution": "The crystal's structure or ground state is in some doubt; see the notes after the results.", "values": {"is_altermagnet": false, "largest_spin_moment_within_a_sphere_μB": 3.95}, "structure": {"cell": {"a": 10.388, "c": 4.027}, "sites": [["Mn", "6h", 0.4829, 0.1198, 0.25], ["Sb", "2c", "1/3", "2/3", 0.25], ["Te", "6h", 0.3512, 0.2946, 0.25]], "relaxed_in": "r²SCAN+rVV10", "starting_structure": "a calculated one, made by putting other elements into a structure from the Materials Project or the Crystallography Open Database and relaxing it with the learned potential PET-OMat"}, "ground_state": {"method": "r²SCAN+rVV10", "program": "dft", "energy_above_hull_meV_per_atom": 127, "magnetic_order": "antiferromagnetic"}, "notes_on_the_results": {"notes": ["It isn't an altermagnet, since an inversion takes one spin's atoms to the other's, which makes the two spins' bands the same at every k-point. None of the orders that were searched is one.", "The remaining notes are on the crystal's structure and ground state.", "Against the structure on which the magnetic orders were first compared, the lowest one's relaxation strains the crystal by up to 1.7% and shifts atoms by up to 0.12 Å."]}}